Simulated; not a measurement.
{"formula": "Na2Si3O7", "space_group": "P2_1/c", "property": "band gap", "method": {"name": "HSE06, without phonons or spin–orbit coupling, but for the values that name the coupling", "program": "dft"}, "notes": ["Coordinates of k are in the reciprocal axes of the conventional cell."], "caution": "The crystal's structure or ground state is in some doubt; see the notes after the results.", "structure": {"cell": {"a": 7.212, "b": 10.582, "c": 9.805, "beta": 120.39}, "sites": [["Na", "4e", 0.2141, 0.198, 0.1194], ["Na", "4e", 0.2497, 0.5632, 0.0726], ["Si", "4e", 0.1638, 0.0675, 0.8145], ["Si", "4e", 0.2793, 0.6047, 0.727], ["Si", "4e", 0.3797, 0.6847, 0.476], ["O", "4e", 0.015, 0.5995, 0.6341], ["O", "4e", 0.1, 0.1057, 0.6415], ["O", "4e", 0.2163, 0.585, 0.3454], ["O", "4e", 0.3274, 0.7053, 0.6177], ["O", "4e", 0.3526, 0.6795, 0.8938], ["O", "4e", 0.3729, 0.1437, 0.953], ["O", "4e", 0.3926, 0.026, 0.2535]], "relaxed_in": "r²SCAN", "starting_structure": "a calculated one from the Materials Project"}, "values": {"band_gap_eV": 6.14, "gap_type": "indirect, but nearly direct", "valence_top_at": "zone-boundary point k = (0.5, 0.5, 0)", "conduction_bottom_at": "Γ", "least_direct_gap_eV": 6.17, "least_direct_gap_at": "Γ", "band_gap_with_spin_orbit_eV": 6.14}, "ground_state": {"method": "r²SCAN", "program": "dft", "energy_above_hull_meV_per_atom": 18, "band_gap_eV": 5.04, "magnetic_order": "none"}, "notes_on_the_results": {"notes": ["Spin–orbit coupling doesn't change the gap in r²SCAN on this structure, and so is taken not to change HSE06's.", "The remaining notes are on the crystal's structure and ground state.", "Learned potentials relaxed some other structures of this formula and put them higher, and DFT didn't calculate them, so one may still be lower."], "on_the_method": {"known_error": "In our tests on 19 crystals other than halides to which it gave over 6 eV, HSE06 missed the measured gap, mostly an edge of absorption, by 0.65 eV on average, and was usually too narrow."}}, "run_times": {"this_property": ["HSE06 single point with band energies (48 atoms, 12 k-points, bands at 7 k-points): 51 s on 16 vCPUs (AMD EPYC).", "r²SCAN+SOC single point with band energies (48 atoms, 20 k-points, with a search for the band edges over many further k-points): 46 s on 16 vCPUs (AMD EPYC).", "Together these used 26 vCPU-minutes.", "Of these, the runs added for a study of the band edges with spin–orbit coupling (methods run: r²SCAN+SOC) used 12 vCPU-minutes.", "A calculation may also rest on runs that weren't added for it."]}}